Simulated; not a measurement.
{"formula": "GaSb", "crystal": "GaSb", "space_group": "F-43m", "property": "how much a point defect lowers the lattice thermal conductivity", "of": {"defect": "a vacancy on Ga's site", "site": "4a (0, 0, 0)", "charge": -3, "unpaired_electrons": 0, "masses_amu": {"Ga": 69.7}, "1e20_per_cm3_as_percent_of_the_atoms": 0.29}, "series": ["Defects on Ga's site in GaSb, at a charge of −3, as scatterers of heat", "A vacancy on Ga's site in GaSb, at each charge, as a scatterer of heat", "A vacancy on Ga's site in different crystals, at a charge of −3, as a scatterer of heat"], "method": {"programs": "VASP 6.6.1 for the forces, phono3py 4.13 for three-phonon scattering and the Boltzmann equation, FourPhonon 1.3 for four-phonon scattering, and our own scripts for the sum over the three lowest branches, isotope scattering (by Tamura's formula), relaxations, force constants and T-matrix", "steps": ["The defect was relaxed in r²SCAN from only 3 starting structures, which ended within 0.01 eV of each other, and the lowest was kept, so a lower structure may have been missed. Its charge and spin were chosen to give a closed shell, and we haven't checked that this charge is the stable one at any Fermi level.", "It was relaxed in r²SCAN in supercells of 64 and 216 sites, and from r²SCAN's structure in HSE06 and in PBEsol in 64, each at that method's own lattice constants, in a uniform background charge. Since one k-point can distort a defect in the small supercell, r²SCAN relaxed it there with 4 symmetric ones, and the force that one alone then leaves was taken out of the other two methods' relaxations. Its distances and stretching constants are given for the large supercell in r²SCAN, and for the small one in the other two.", "In each of those, force constants were calculated for the first neighbours of the vacant site, and for any far-moved or spin-bearing atoms and their neighbours, by moves of ±0.02 Å, with symmetry used for equivalent atoms. In r²SCAN's small supercell that was done for the nearest 16 atoms, out to about the second neighbours, and every method takes the outer ones' part from there. HSE06 and PBEsol take the change from the small supercell to the large one from r²SCAN. Further out, to about 12 Å, the change in the force constants comes from the defect's strain and the pure crystal's third-order constants.", "Each phonon's rate of scattering is the T-matrix's, which holds to all orders for one defect in an endless crystal (after Mingo and others, 2010). It's averaged over the defect's orientations, multiplied by the concentration, and added to the phonon's other rates. A rate that is given for a frequency is a weighted mean over the phonons within about 12% of it, each scaled to it as the fourth power (or within about 20% and as the square, for the pure crystal's). So near a sharp resonance it can be far from the rate at that very frequency. Mass and bonds interfere, so their separate parts don't add up to the whole. A resonance here is a frequency at which one scattering channel's phase shift rises through an odd multiple of π/2, where that channel scatters as strongly as it can. It may be sharp or very broad, and is counted only if the shift goes on by at least 0.1π before it falls back. The shifts are found with the crystal's spectrum smoothed over about 0.2% of its highest frequency, so a resonance that needs a sharper feature of that spectrum, such as a flat band's edge, isn't counted. In 200 tests on coarser grids of frequencies and wavevectors, 96% gave the same result within 3%. In the others the lowest resonance moved by up to 60%, or was found on only one grid.", "The pure crystal was relaxed in each method, at 0 K and with no thermal expansion. HSE06's was relaxed in r²SCAN with the hybrid's change in the forces and stress added, as found in a supercell of 64 atoms.", "Its harmonic force constants come from moving each atom by ±0.02 Å, in r²SCAN in a supercell of 216 atoms. HSE06's and PBEsol's are those, plus the method's own difference from r²SCAN in 64 atoms. Each supercell has one k-point, away from Γ, and a cutoff of 420 eV. The host's Ga has its d shell in the PAW core. The dipoles' long-range part has VASP's Born charges in PBEsol, and the electronic permittivity in r²SCAN from our DFT code. It's multiplied by 1.07 in HSE06 and 0.92 in PBEsol, as fitted to their distant force constants.", "Its third- and fourth-order constants were fitted to the forces in small, randomly shaken supercells, in r²SCAN and in PBEsol. HSE06 has no fit of its own. It takes r²SCAN's, with the third order multiplied by 1.07, the ratio of the two methods' cubic forces in one shaken supercell.", "The conductivity is the lattice's alone, with three-phonon, four-phonon and natural isotope scattering, and is a mean over directions unless one is named. Relaxation times were summed over a mesh of 29,791 wavevectors, except in the three lowest branches, which our own script summed over 6,000 distinct ones that crowd towards Γ. There the three- and four-phonon rates are interpolated, with the three-phonon ones near Γ calculated on meshes two and four times as fine. For longer waves than were calculated, both are taken to fall as the square of the frequency. What the full solution of the Boltzmann equation adds to the relaxation times' result was taken from a mesh of 9,261 wavevectors, and the tunnelling between branches was added."], "known_error": "This method missed our pass mark against measurements at 300 K. For 11 impurities that give few free carriers, r²SCAN's added thermal resistivity is typically off by a factor of 1.6, either way, where the mark was 1.5. The worst three are off by 2.5 to 3, and the conductivity itself typically by 22%. Of 21 pairs of their samples that differ clearly, 15 are in the right order. A twelfth impurity gave no result. It's much worse for dopants that give free carriers. For five in Si, 3C-SiC and GaN, the measured added resistivity is typically four times r²SCAN's, and can be far more, probably because the carriers' own scattering is left out. So these values aren't those of a crystal with that many free carriers. The change in the force constants is cut off beyond the nearest atoms, in every method alike. Against r²SCAN's own forces for a frozen sound wave, on ten dopants, that put the bonds' part of the scattering off by about 10% in the middle of the acoustic band, and by a typical factor of 1.5 (2.7 at worst) at the lowest frequencies tested, either way. Against published calculations of 12 defects, r²SCAN's added resistivity is within 40% for nine. For three shallow dopants it's about two to four times smaller than theirs, which we haven't explained."}, "results": {"r²SCAN": {"mean_conductivity_at_300_K_without_free_carriers_W_per_m_K": {"pure": 36.0, "1e17 per cm³": 35.8, "1e18 per cm³": 34.7, "1e19 per cm³": 27.5, "1e20 per cm³": 12.8, "1e21 per cm³": 4.3}, "defects_per_cm3_that_lower_it_by": {"a tenth": 3.3e+18, "half": 4.3e+19}, "with_1e20_defects_per_cm3": {"fall_at_300_K_percent": 64, "added_thermal_resistivity_at_300_K_m_K_per_kW": 50, "other_conductivities_W_per_m_K": {"at 200 K": {"pure": 58.8, "with_defects": 16.5}, "at 400 K": {"pure": 25.2, "with_defects": 10.6}, "at 600 K": {"pure": 15.2, "with_defects": 7.93}, "with boundaries that limit free paths to 20 nm, at 300 K": {"pure": 4.6, "with_defects": 2.99}, "with boundaries that limit free paths to 100 nm, at 300 K": {"pure": 11.0, "with_defects": 5.09}, "with boundaries that limit free paths to 1000 nm, at 300 K": {"pure": 23.4, "with_defects": 8.27}}, "below_which_half_of_the_heat_is_carried_by_relaxation_times_at_300_K": {"frequency_THz": {"pure": 1.2}, "free_path_nm": {"pure": 530}}, "mean_scattering_rates_of_phonons_at_300_K_per_ns": {"0.5 THz": {"in_the_pure_crystal": 1.8}, "1 THz": {"in_the_pure_crystal": 2.5}, "1.5 THz": {"in_the_pure_crystal": 15}, "2 THz": {"in_the_pure_crystal": 44}, "3 THz": {"in_the_pure_crystal": 50}}}, "lowest_resonance": {"frequency_THz": 2.8}, "the_neighbours_of_the_empty_site": [{"to": "4 Sb", "distance_Å": 2.32}], "Ga's_neighbours_in_the_pure_crystal": [{"to": "4 Sb", "distance_Å": 2.66, "stretching_constant_eV_per_Å2": 5.1}]}, "PBEsol": {"mean_conductivity_at_300_K_without_free_carriers_W_per_m_K": {"pure": 29.6, "1e17 per cm³": 29.5, "1e18 per cm³": 28.5, "1e19 per cm³": 22.7, "1e20 per cm³": 11.0, "1e21 per cm³": 3.76}, "defects_per_cm3_that_lower_it_by": {"a tenth": 3.2e+18, "half": 4.7e+19}, "with_1e20_defects_per_cm3": {"fall_at_300_K_percent": 63, "added_thermal_resistivity_at_300_K_m_K_per_kW": 57, "other_conductivities_W_per_m_K": {"at 200 K": {"pure": 49.8, "with_defects": 14.4}, "at 400 K": {"pure": 20.4, "with_defects": 8.96}, "at 600 K": {"pure": 11.8, "with_defects": 6.53}, "with boundaries that limit free paths to 20 nm, at 300 K": {"pure": 4.13, "with_defects": 2.64}, "with boundaries that limit free paths to 100 nm, at 300 K": {"pure": 9.46, "with_defects": 4.38}, "with boundaries that limit free paths to 1000 nm, at 300 K": {"pure": 19.6, "with_defects": 6.99}}, "below_which_half_of_the_heat_is_carried_by_relaxation_times_at_300_K": {"frequency_THz": {"pure": 1.2}, "free_path_nm": {"pure": 420}}, "mean_scattering_rates_of_phonons_at_300_K_per_ns": {"0.5 THz": {"in_the_pure_crystal": 1.9}, "1 THz": {"in_the_pure_crystal": 3.7}, "1.5 THz": {"in_the_pure_crystal": 24}, "2 THz": {"in_the_pure_crystal": 53}, "3 THz": {"in_the_pure_crystal": 98}}}, "lowest_resonance": "none up to 2.6 THz, below which over 90% of the pure crystal's heat is carried", "the_neighbours_of_the_empty_site": [{"to": "4 Sb", "distance_Å": 2.27}], "Ga's_neighbours_in_the_pure_crystal": [{"to": "4 Sb", "distance_Å": 2.65, "stretching_constant_eV_per_Å2": 5.1}]}}, "structure": {"host": {"cell_in_Å": {"r²SCAN": {"a": 6.136}, "PBEsol": {"a": 6.127}}, "sites_in_r²SCAN": [["Ga", "4a", 0.0, 0.0, 0.0], ["Sb", "4c", 0.25, 0.25, 0.25]], "starting_structure": "a calculated one from the Materials Project"}, "nearby_atoms_in_r²SCAN_in_Å_from_the_empty_site_with_x_along_a_and_y_in_the_plane_of_a_and_b": [["Sb", 1.34, 1.34, 1.34], ["Sb", -1.34, -1.34, 1.34], ["Sb", -1.34, 1.34, -1.34], ["Sb", 1.34, -1.34, -1.34], ["Ga", 2.99, 2.99, 0.09], ["Ga", -2.99, -2.99, 0.09], ["Ga", -2.99, 0.09, -2.99], ["Ga", -0.09, 2.99, -2.99], ["Ga", 2.99, 0.09, 2.99], ["Ga", -0.09, -2.99, 2.99], ["Ga", 2.99, -2.99, -0.09], ["Ga", 0.09, -2.99, -2.99], ["Ga", 2.99, -0.09, -2.99], ["Ga", -2.99, 2.99, -0.09], ["Ga", -2.99, -0.09, 2.99], ["Ga", 0.09, 2.99, 2.99]]}, "notes": {"on all the methods": ["These values are for this defect alone, spread at random, with no clusters or precipitates. The higher concentrations may be far more than the crystal can dissolve.", "A charged defect comes with free carriers or with other defects that balance its charge, and their own scattering is left out, as is any heat that carriers conduct. For a shallow dopant, the free carriers can scatter more than the dopant does.", "The charge's pull on the ions is included only within the supercell. In 16 tests in r²SCAN, carrying it on to 11 Å by Coulomb's law typically raised the added resistivity by about 10% (from −4 to +21%), so it's probably a little low here, unless other charges screen that pull. The rates at the lowest frequencies typically rose by half, and at most nearly threefold, while some others fell. In 56 more tests it moved the lowest resonance by over 10% in about a tenth, and at most by a factor of two.", "Spin–orbit coupling is left out.", "In r²SCAN, the added resistivity at 1e20 per cm³ changes by 1.9% without the finest mesh of wavevectors, by relaxation times, and by 5.9% if the second neighbours' own force constants come from the strain alone.", "In the small supercell, one k-point leaves a force of up to 0.21 eV/Å in r²SCAN on the structure that was relaxed with several. So the defect feels its periodic images strongly there, and the other methods' differences from r²SCAN are less sure.", "The pure crystal's band gap closes, or nearly so, at Γ in PBEsol. The supercells' k-points avoid Γ, and have a gap.", "The pure crystal's own force constants and scattering rates were calculated once beforehand, in 258 core-hours, which the runs below leave out.", "VASP prints its BRMIX warning once in a charged cell's first, rough run, since that starts from neutral atoms' density. That one is harmless."], "on r²SCAN": ["Left free, it lost some of the symmetry of r²SCAN's structure in the small supercell, but gained only 5 meV by that. The single k-point lacks that symmetry too and is the likely cause, so it was relaxed again with the symmetry held, and that is the structure used."], "on PBEsol": ["Left free, it lost some of the symmetry of r²SCAN's structure in the small supercell, but gained only 1 meV by that. The single k-point lacks that symmetry too and is the likely cause, so it was relaxed again with the symmetry held, and that is the structure used."]}, "run_times": ["r²SCAN relaxation in VASP, 5 runs (63 to 215 atoms): 447 to 1,311 s each on 32 vCPUs (AMD EPYC, Intel Xeon).", "r²SCAN relaxation in VASP (63 atoms): 117 s on 16 vCPUs (Intel Xeon).", "r²SCAN force constants in VASP (63 atoms): 476 s on 16 vCPUs (Intel Xeon).", "the change in the force constants, and the supercell's stability, 4 runs: 1 to 2 s each on 4 vCPUs (AMD EPYC).", "r²SCAN force constants in VASP (215 atoms): 1,530 s on 32 vCPUs (Intel Xeon).", "the T-matrix, and the Boltzmann equation in phono3py, 3 runs: 220 to 358 s each on 16 vCPUs (AMD EPYC, Intel Xeon).", "the scattering's phase shifts, for any resonances, 3 runs: 107 to 115 s each on 16 vCPUs (AMD EPYC).", "HSE06 relaxation in VASP (63 atoms): 574 s on 16 vCPUs (AMD EPYC).", "HSE06 force constants in VASP (63 atoms): 1,075 s on 16 vCPUs (AMD EPYC).", "PBEsol relaxation in VASP, 2 runs (63 atoms): 87 to 108 s each on 16 vCPUs (AMD EPYC).", "PBEsol force constants in VASP (63 atoms): 189 s on 16 vCPUs (AMD EPYC)."]}